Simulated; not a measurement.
{"reaction": "BMe2(Me-amd) → BMe2 + Me-amd", "what": "Loss of Me-amd from (N,N'-dimethylacetamidinato)dimethylborane as a radical, in the gas", "ligands": {"Me": "methyl", "Me-amd": "N,N'-dimethylacetamidinato"}, "about": "Each species is calculated as one uncharged molecule in vacuum, in its lowest form found, whatever its form in a real solid, liquid or vapour. Molecules are chosen to fill series, and some have never been made.", "series": ["Loss of Me-amd from MMe2(Me-amd) as a radical, in the gas", "Loss of X from BMe2X as a radical, in the gas"], "method": {"program": "The DFT code, in Gaussian basis sets, with all electrons and scalar relativity (X2C).", "structures": "Shapes, conformers and spins were searched with the learned potential OrbMol-v2. The lowest few of each spin were then relaxed in PBE0-D3(BJ), which also gave the harmonic vibrations. That used x2c-TZVPPall on C and H, and the energies' basis on other atoms.", "energies": "Single points on those structures, each with a search for lower electronic states, in x2c-TZVPPall (quadruple zeta from K on) with added diffuse functions, and with no counterpoise correction. Open shells are unrestricted, and so is a singlet where that lowers it. Each species has the spin that is lowest in ωB97M-V, which is the main method. ωB97M(2) is a double hybrid.", "CCSD(T)": "On restricted Hartree–Fock orbitals, in x2c-TZVPPall, plus MP2's change on going to x2c-QZVPPall with added diffuse functions. Hf to Hg instead have cc-pwCVTZ-PP and cc-pwCVQZ-PP, with core potentials. The valence is correlated, with any shells just under it, and the rest is frozen. It isn't extrapolated to a complete basis. Where CCSD(T)'s reference wasn't Hartree–Fock's lowest determinant, both runs of MP2 kept that reference, by maximum overlap. ", "thermal_terms": "An ideal gas at 1 bar, of rigid rotors with PBE0-D3(BJ)'s unscaled harmonic vibrations. The entropy of modes under about 100 cm⁻¹ is damped by Grimme's formula. Only one conformer counts, so entropies and free energies of floppy molecules are rough. All the methods share these terms, and the spin–orbit shift.", "charges_and_bond_orders": "Intrinsic charges and spin populations come from the DFT code's own form of intrinsic atomic orbitals, and bond orders are Wiberg–Mayer indices in similar orbitals.", "spin_orbit_coupling": "Only degenerate radicals' first-order lowering is counted, from their PBE0 orbitals, or for a free atom from the DFT code's built-in PBE atom."}, "check_against_measurements": "This reaction counts as unchecked, as the check had too few cases like it. On 36 measured main-group bond enthalpies (nearly all to H, halogens or alkyls, and none of them to Ga or In), ωB97M-V is off by a mean of 10 kJ/mol (3.1%), and passes the marks that were set beforehand.", "check_of_the_search": "Of 139 random reactions that were searched again, with 2.5 times the effort and other random starts, 0 of 263 species and 2 of 32 saddles came out over 4 kJ/mol lower. The largest fall in a barrier was 41 kJ/mol (13%). The reaction enthalpies moved by a mean of 0.1 kJ/mol (0.04%). That leaves out 1 whose repeat hadn't ended.", "doubts": ["Some of these results are doubtful; see the notes after them."], "products_less_reactants": {"enthalpy_at_298_K_kJ_per_mol": {"ωB97M-V": 501.6, "PBE0-D3(BJ)": 488.7, "r²SCAN-D4": 462.7, "ωB97M(2)": 506.9, "CCSD(T)": 500.4}, "agreement": "The 5 values agree on its sign. They span 44 kJ/mol, or 9% of ωB97M-V's.", "its_parts_kJ_per_mol": {"ωB97M-V electronic energy": 522.2, "spin–orbit shift": 0.0, "PBE0-D3(BJ) zero-point energy": -24.1, "heating to 298 K": 3.5}, "PBE0-D3(BJ)_entropy_at_298_K_J_per_mol_K": 204, "ωB97M-V_Gibbs_energy_at_1_bar_kJ_per_mol": {"298 K": 441, "500 K": 398, "700 K": 356}, "D3(BJ)_dispersion's_part_of_PBE0's_value_kJ_per_mol": 15.2}, "the_broken_bond_in_PBE0-D3(BJ)": {"ligand": "Me-amd", "binds": "by 2 of its 2 possible donor atoms", "distances_Å": {"B–N": [1.608, 1.608]}, "sum_of_those_bonds'_orders": 1.47, "ligand's_intrinsic_charge_e": 0.08, "ligand's_Bader_charge_e": -0.71, "electronic_energy_to_part_the_unrelaxed_fragments_kJ_per_mol": 621, "their_relaxation_afterwards_kJ_per_mol": {"the rest": -15, "the ligand": -98}}, "ceilings_on_the_rate": {"method": "A rough ceiling, as no path was searched: the equilibrium constant, times the rate at which the two products would rejoin if every collision of hard spheres 5 Å across did so, and at most kT/h. A barrier to rejoining, a change of spin or the need to line up makes the real rate lower, perhaps by powers of ten. It's the forward rate alone, in the high-pressure limit, so a small molecule at a reactor's pressure can be far slower, and a surface far faster. The rates aren't checked against measurements, and an error of 10 kJ/mol changes one 8-fold at 300 °C. The methods share their entropies, whose error can be tenfold too, and isn't in the spread.", "200 °C": {"log10_of_the_rate_per_s": {"ωB97M-V": -34.7, "PBE0-D3(BJ)": -33.3, "r²SCAN-D4": -30.5, "ωB97M(2)": -35.3, "CCSD(T)": -34.6}, "spread_across_methods_in_powers_of_ten": 4.9, "in_ωB97M-V": {"set_by": "the products' parting", "ΔH_kJ_per_mol": 501, "log10_of_the_prefactor_of_exp(−ΔH/RT)_per_s": 20.6}}, "300 °C": {"log10_of_the_rate_per_s": {"ωB97M-V": -25.1, "PBE0-D3(BJ)": -23.9, "r²SCAN-D4": -21.6, "ωB97M(2)": -25.6, "CCSD(T)": -25.0}, "spread_across_methods_in_powers_of_ten": 4.0, "in_ωB97M-V": {"set_by": "the products' parting", "ΔH_kJ_per_mol": 501, "log10_of_the_prefactor_of_exp(−ΔH/RT)_per_s": 20.6}}, "400 °C": {"log10_of_the_rate_per_s": {"ωB97M-V": -18.3, "PBE0-D3(BJ)": -17.3, "r²SCAN-D4": -15.3, "ωB97M(2)": -18.7, "CCSD(T)": -18.2}, "spread_across_methods_in_powers_of_ten": 3.4, "in_ωB97M-V": {"set_by": "the products' parting", "ΔH_kJ_per_mol": 501, "log10_of_the_prefactor_of_exp(−ΔH/RT)_per_s": 20.5}}}, "species": [{"species": "BMe2(Me-amd)", "name": "(N,N'-dimethylacetamidinato)dimethylborane", "formula": "C6H15BN2", "spin": "singlet", "starts_relaxed": {"by the learned potential": 24, "by DFT, until clearly higher": 1}, "in_PBE0-D3(BJ)": {"bonds_to_the_centre": [{"ligand": "Me", "count": 2, "distances_Å": {"B–C": 1.599}, "bond_order": 0.96, "relaxed_force_constant_N_per_m": 330, "ligand's_intrinsic_charge_e": -0.19}, {"ligand": "Me-amd", "count": 1, "binds": "by 2 of its 2 possible donor atoms", "distances_Å": {"B–N": [1.608, 1.608]}, "sum_of_those_bonds'_orders": 1.47, "ligand's_intrinsic_charge_e": 0.08}], "angles_degrees": {"C–B–C": [117], "C–B–N": [113, 114], "N–B–N": [80]}, "centre's_charge_e": {"intrinsic": 0.3, "Bader": 2.05}, "dipole_moment_D": 3.77, "highest_filled_level_eV": -6.2, "orbital_gap_eV": 5.84, "zero_point_energy_kJ_per_mol": 551.5, "entropy_at_298_K_J_per_mol_K": 449, "strongest_harmonic_infrared_bands_[cm⁻¹,km/mol]": [[1078, 122], [1317, 136], [1635, 358], [3016, 187], [3093, 137]], "atoms_Å": "B 0.000 0.000 0.000; C -1.243 -0.715 0.707; H -0.915 -1.380 1.512; H -1.841 -1.314 0.013; H -1.911 0.021 1.167; C 0.963 0.876 0.928; H 0.409 1.674 1.432; H 1.777 1.348 0.369; H 1.413 0.266 1.717; C 1.901 -1.849 -0.989; N 0.797 -0.947 -1.027; C 0.337 -0.215 -2.023; C 0.542 -0.378 -3.484; N -0.384 0.698 -1.397; C -1.427 1.518 -1.920; H 2.775 -1.389 -0.514; H 1.641 -2.740 -0.415; H 2.192 -2.171 -1.992; H 1.382 -1.039 -3.691; H -0.351 -0.809 -3.943; H 0.729 0.587 -3.955; H -1.305 1.676 -2.995; H -2.416 1.075 -1.753; H -1.415 2.496 -1.434"}}, {"species": "BMe2", "name": "dimethylboron", "formula": "C2H6B", "spin": "doublet", "⟨S²⟩_in_ωB97M-V": 0.751, "starts_relaxed": {"by the learned potential": 16, "by DFT, until clearly higher": 1}, "in_PBE0-D3(BJ)": {"bonds_to_the_centre": [{"ligand": "Me", "count": 2, "distances_Å": {"B–C": 1.544}, "bond_order": 1.09, "relaxed_force_constant_N_per_m": 382, "ligand's_intrinsic_charge_e": -0.12}], "angles_degrees": {"C–B–C": [129]}, "centre's_charge_e": {"intrinsic": 0.25, "Bader": 1.37}, "centre's_intrinsic_spin_population": 0.91, "dipole_moment_D": 1.06, "highest_filled_level_eV": -4.94, "orbital_gap_eV": 4.09, "zero_point_energy_kJ_per_mol": 193.3, "entropy_at_298_K_J_per_mol_K": 291, "strongest_harmonic_infrared_bands_[cm⁻¹,km/mol]": [[1009, 20], [1174, 29], [1328, 125], [1450, 16], [3056, 39]], "atoms_Å": "B 0.000 0.000 0.000; C -0.591 -1.391 -0.316; H -1.678 -1.278 -0.183; H -0.285 -2.186 0.365; H -0.435 -1.714 -1.353; C 0.295 1.178 -0.953; H -0.325 1.179 -1.859; H 1.333 1.023 -1.287; H 0.269 2.165 -0.491"}}, {"species": "Me-amd", "name": "the neutral radical of the N,N'-dimethylacetamidinato ligand", "formula": "C4H9N2", "smiles": "C[N]C(C)=NC", "spin": "doublet", "⟨S²⟩_in_ωB97M-V": 0.786}], "notes_on_the_results": {"doubts": ["The DFT code warned of Me-amd in CCSD(T) (reference not lowest), so that method's value is less sure."]}, "run_times": ["search over shapes, conformers and spins, with the learned potential OrbMol-v2, 3 runs (9 to 24 atoms): 27 to 104 s each on 4 vCPUs (AMD EPYC).", "PBE0-D3(BJ) relaxations and vibrations, in the DFT code (24 atoms): 168 s on 8 vCPUs (AMD EPYC).", "single points in four functionals, with PBE0's charges and bond orders, in the DFT code (24 atoms): 147 s on 8 vCPUs (AMD EPYC).", "PBE0-D3(BJ) relaxations and vibrations, in the DFT code, 2 runs (9 to 15 atoms): 55 to 69 s each on 4 vCPUs (AMD EPYC).", "single points in four functionals, with PBE0's charges and bond orders, in the DFT code, 2 runs (9 to 15 atoms): 56 to 68 s each on 4 vCPUs (AMD EPYC).", "CCSD(T) in a triple-zeta basis, and MP2 in a quadruple-zeta one, in the DFT code (24 atoms): 420 s on 32 vCPUs (AMD EPYC).", "CCSD(T) in a triple-zeta basis, and MP2 in a quadruple-zeta one, in the DFT code (9 atoms): 32 s on 8 vCPUs (AMD EPYC).", "CCSD(T) in a triple-zeta basis, and MP2 in a quadruple-zeta one, in the DFT code, 2 runs (15 atoms): 464 to 522 s each on 16 vCPUs (AMD EPYC).", "PBE0-D3(BJ) single points of the two unrelaxed fragments, in the DFT code (15 atoms): 11 s on 8 vCPUs (AMD EPYC)."]}